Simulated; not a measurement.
{"formula": "NaF", "space_group": "Fm-3m", "property": "a first look at the mean thermal expansion and, from orthorhombic up, each axis's", "method": {"name": "quasi-harmonic phonons in a learned potential, starting from the crystal as relaxed in r²SCAN", "program": "the learned potential PET-OMAD", "settings": {"potential": "PET-OMAD"}, "run_in": "PET-OMAD", "by_quantity": ["bulk modulus: PET-OMAD, Reuss's bound at 300 K, on a structure that the potential relaxed and DFT didn't", "Grüneisen parameter, linear thermal expansion: PET-OMAD, quasi-harmonic to first order, on a structure that the potential relaxed and DFT didn't, at 300 K", "heat capacity: PET-OMAD, quasi-harmonic to first order, at constant pressure, on a structure that the potential relaxed and DFT didn't, at 300 K"], "in_general": "The potential, not DFT, relaxes the crystal, whose phonons are calculated with it pulled and pushed. Grüneisen's relation gives the expansion, at the volume of 0 K. A potential's phonons can change erratically with strain. Which axis expands most is often wrong. The potential gives the forces and stresses. Our own scripts relax the crystal and take its compliance and force constants by finite differences, phonopy interpolates those, and the scripts sum over the modes.", "caveats": ["This first-order formula was chosen here over the full quasi-harmonic one because it matched measured expansions better, and this crystal may have been among those compared."]}, "values": {"mean_linear_thermal_expansion_at_300_K_by_a_learned_potential_in_10⁻⁶/K": 36.7, "mean_linear_thermal_expansion_from_300_to_1000_K_by_a_learned_potential_in_10⁻⁶/K": null, "mean_Grüneisen_parameter_at_300_K_by_a_learned_potential": 1.64, "thermal_pressure_coefficient_at_300_K_by_a_learned_potential_in_MPa/K": 4.86, "Reuss_bulk_modulus_at_300_K_by_a_learned_potential_in_GPa": "41.0 (and 46.9 at 0 K without vibrations)", "heat_capacity_at_constant_pressure_at_300_K_by_a_learned_potential_in_J/(K·mol_of_atoms)": 24.0, "thermal_expansion_along_a_at_300_K_by_a_learned_potential_in_10⁻⁶/K": 36.7, "thermal_expansion_along_b_at_300_K_by_a_learned_potential_in_10⁻⁶/K": 36.7, "thermal_expansion_along_c_at_300_K_by_a_learned_potential_in_10⁻⁶/K": 36.7}, "structure": {"cell": {"a": 4.594}, "sites": [["Na", "4a", 0, 0, 0], ["F", "4b", 0.5, 0.5, 0.5]], "relaxed_in": "r²SCAN", "starting_structure": "a measured one from the Crystallography Open Database"}, "notes_on_the_results": {"notes": ["Thermal expansion, quasi-harmonic to first order, in the learned potential PET-OMAD, which learned PBEsol. The potential itself relaxed the crystal, to 12.53 Å³ per atom, and every value here is for that structure, which DFT didn't relax. The phonons are on a dense mesh, with the crystal pulled and pushed a little. It leaves out electrons, spins, defects, melting and other changes of phase, and any anharmonicity beyond the modes' shift with strain.", "At 300 K the mean linear coefficient is 36.7 × 10⁻⁶/K. The mean coefficient is 19.5 at 100 K, 32.9 at 200 K, 38.2 at 400 K and 38.9 at 500 K. By 700 K its mean length has changed by over 1.7%, beyond which this first-order theory isn't trusted. At face value, and if the crystal stays solid, it gives an average of 39.1 from 300 to 1000 K, which isn't counted as a result. The modes and the stiffness are kept as at 0 K, so a real crystal's coefficient usually rises further when hot.", "At 300 K the coefficient is the mean Grüneisen parameter, 1.64, times the heat capacity, 2.96 J/(K cm³), over three times the bulk modulus, 44.1 GPa by Reuss's bound, all at the volume that zero-point motion gives at 0 K. The first two multiply to the thermal pressure coefficient, by which the pressure rises at fixed volume: 4.86 MPa/K.", "The lowest third of the modes, at 145 cm⁻¹ on average and with 68% of their kinetic energy on Na, have a Grüneisen parameter of 1.23, and add 9.6 × 10⁻⁶/K to the mean coefficient. For the middle third (215 cm⁻¹, 57% on F) those are 1.96 and 14.6, and for the highest (272 cm⁻¹, 61% on F) 1.75 and 12.4.", "Zero-point motion changes the static crystal's volume by +1.84%, and warming to 300 K by a further +2.10%. That takes the bulk modulus from the static crystal's 46.9 GPa to 41.0. The heat capacity at 300 K is 22.8 J/(K·mol of atoms) at constant volume, and 24.0 at constant pressure."]}, "run_times": {"this_calculation": ["The learned potential PET-OMAD, relaxation (2 atoms): 16 s on 4 vCPUs (AMD EPYC).", "The learned potential PET-OMAD, relaxation, and quasi-harmonic phonons in supercells (2-atom unit cell): 29 s on 4 vCPUs (AMD EPYC).", "Together these used 3.0 vCPU-minutes."]}}